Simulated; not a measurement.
{"formula": "Au5Al4", "space_group": "Immm", "property": "Mössbauer parameters", "of": {"nucleus": "197Au"}, "method": {"name": "r²SCAN", "program": "dft", "known_error": "Those of linear gold(I) were 11 to 38% too small, and those of square-planar gold(III) up to 1.9 mm/s off, most of all where the measured one is near zero."}, "notes": ["Spin–orbit coupling is left out, which can move the gradients at and beside Au. In our tests it moved some heavy elements' by next to nothing, and Bi's in Bi₂Se₃ by over half.", "The line was fitted to shifts from −1.47 to +2.45 mm/s, so one outside that range may be further off."], "structure": {"cell": {"a": 3.274, "b": 8.279, "c": 10.952}, "sites": [["Au", "2a", 0, 0, 0], ["Au", "4g", 0, 0.3359, 0], ["Au", "4i", 0, 0, 0.2931], ["Al", "8l", 0, 0.3177, 0.3453]], "relaxed_in": "r²SCAN", "starting_structure": "a calculated one from the Alexandria database"}, "values": {"sites": {"Au1": {"isomer_shift_mm_per_s": null, "quadrupole_splitting_mm_per_s": -2.47, "Vzz_1e21_V_per_m2": -23.0, "asymmetry": 0.27, "Vzz_axis": "along b (towards a neighbouring Au)"}, "Au2": {"isomer_shift_mm_per_s": null, "quadrupole_splitting_mm_per_s": -2.22, "Vzz_1e21_V_per_m2": -20.8, "asymmetry": 0.21, "Vzz_axis": "along b (towards a neighbouring Au)"}, "Au3": {"isomer_shift_mm_per_s": null, "quadrupole_splitting_mm_per_s": -2.75, "Vzz_1e21_V_per_m2": -25.5, "asymmetry": 0.3, "Vzz_axis": "along b"}}}, "ground_state": {"method": "r²SCAN", "program": "dft", "energy_above_hull_meV_per_atom": 88, "magnetic_order": "none"}, "notes_on_the_results": {"notes": ["The parameters are for atoms at rest. Velocities are for the γ ray of 77.3 keV. The splitting has the sign of eQVzz, for the ground level's tabulated quadrupole moment Q of +547 mb (Stone, IAEA, INDC(NDS)-0833, 2021). A site's number counts its element's sites in the structure's order.", "At Au1 the isomer shift comes out as +2.67 mm/s.", "At Au2 the isomer shift comes out as +2.88 mm/s.", "At Au3 the isomer shift comes out as +3.21 mm/s.", "By Löwdin's projections in the DFT code, Au1's d orbitals hold 9.59 electrons, and dxy + dx²−y² − (dxz + dyz)/2 − dz² is +0.01, with z along the axis of Vzz; Au2's d orbitals hold 9.65 electrons, and dxy + dx²−y² − (dxz + dyz)/2 − dz² is +0.01, with z along the axis of Vzz; Au3's d orbitals hold 9.59 electrons, and dxy + dx²−y² − (dxz + dyz)/2 − dz² is +0.07, with z along the axis of Vzz. These counts move charge from anions to cations, so they compare only between sites with like neighbours, and to about 0.03 electron. A positive imbalance makes Vzz more positive, but uneven p orbitals, which aren't counted, often outweigh it.", "The isomer shift is against a source in Pt, from the density at the nucleus by a straight line that is fitted to the measured shifts of 12 sites. It misses those by nearly a fifth of their range, so the shift isn't given as a value."]}, "run_times": {"this_property": ["r²SCAN single point with electric field gradients (9 atoms, 3,000 k-points): 2.1 min on 4 vCPUs (Intel Xeon).", "r²SCAN single point with electric field gradients on a coarser k-mesh as a check (9 atoms, 1,280 k-points): 31 s on 4 vCPUs (Intel Xeon).", "r²SCAN single point (9 atoms, 648 k-points): 26 s on 4 vCPUs (AMD EPYC).", "Together these used 12 vCPU-minutes."]}}